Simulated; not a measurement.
{"formula": "BaMnO3", "space_group": "P6_3/mmc", "property": "Raman spectrum", "method": {"name": "harmonic modes at Γ, from force constants by displacements in r²SCAN+U, and Raman tensors by perturbation theory in PBEsol, with Placzek's formula for a powder's areas at 532 nm and 300 K, off resonance", "program": "The DFT code, with our own scripts for the modes, their symmetries and their areas", "known_error": "In our tests on 11 magnets with a gap, ten of them with a U, half of 62 measured Raman lines were met within 1.2%, and nine in ten within 3.8%."}, "notes": ["Strongest means of largest area. Widths aren't calculated, and a narrow line may stand taller.", "At third order the DFT code takes a magnet only in a GGA without a U, whose gap is usually far too narrow, and the response may then be several times too large. So the lines' areas, the permittivity and any longitudinal frequency are unsettled, and nothing that rests on them counts as a value.", "Only a few kinds of bond are examined in naming a mode's motion, so it may also stretch others.", "The magnetic order has less symmetry than the atoms, and the modes are averaged over its domains, so any splitting that it causes is left out.", "Scattering by magnons is left out.", "The remaining notes are on the crystal's structure and ground state.", "In our tests on oxides, the gap in r²SCAN with a U missed measured ones by 0.5 eV on average, and was about as often too wide as too narrow.", "r²SCAN+U can choose the wrong magnetic order, or give one to a crystal that really has none."], "caution": "Some of these results are doubtful; see the notes after them.", "structure": {"cell": {"a": 5.715, "c": 4.842}, "sites": [["Ba", "2c", "1/3", "2/3", 0.25], ["Mn", "2a", 0, 0, 0], ["O", "6h", 0.8517, 0.7034, 0.25]], "relaxed_in": "r²SCAN+U (U = 1.7 eV on Mn)", "starting_structure": "a measured one from the Crystallography Open Database"}, "values": {"lines_allowed_by_symmetry": 5, "strongest_line_cm-1": null, "strongest_line_percent_of_area": null, "strongest_line_efficiency_1e-9_per_cm_per_sr": null, "total_efficiency_1e-9_per_cm_per_sr": null, "lines": [{"frequency_cm-1": 115, "symmetry": "E2g", "area_percent_of_strongest": null, "kinetic_energy_and_motion": "Ba 100%"}, {"frequency_cm-1": 342, "symmetry": "E2g", "area_percent_of_strongest": null, "kinetic_energy_and_motion": "O 100%"}, {"frequency_cm-1": 420, "symmetry": "E1g", "area_percent_of_strongest": null, "kinetic_energy_and_motion": "O 100%; stretches Mn–O"}, {"frequency_cm-1": 538, "symmetry": "E2g", "area_percent_of_strongest": null, "kinetic_energy_and_motion": "O 100%; stretches Mn–O"}, {"frequency_cm-1": 667, "symmetry": "A1g", "area_percent_of_strongest": null, "kinetic_energy_and_motion": "O 100%; stretches Mn–O"}], "optical_modes_by_where_symmetry_allows_them": {"Raman": "A1g + E1g + 3E2g", "infrared": "2A2u + 3E1u", "neither Raman nor infrared": "A2g + 2B1g + B1u + 2B2u + 2E2u"}, "mean_electronic_permittivity_in_PBEsol": null}, "measured": ["The measured highest Raman-active phonon that isn't an LO mode is 660 cm⁻¹, by Raman scattering, on a single crystal (Stanislavchuk et al., Physical Review B, 2015).", "A measured frequency includes anharmonicity, which a harmonic one leaves out, and a mode that the measurement doesn't see can lie higher."], "ground_state": {"method": "r²SCAN+U", "program": "dft", "energy_above_hull_meV_per_atom": 0, "magnetic_order": "antiferromagnetic"}, "notes_on_the_results": {"notes": ["By the unsettled areas, the line of largest area, at 667 cm⁻¹ and of symmetry A1g, has an efficiency of 348 × 10⁻⁹ per cm and steradian, and 48% of the area of all the lines. Together, they have 721 × 10⁻⁹ per cm and steradian.", "In the vibration at 667 cm⁻¹, with the largest move of an atom taken as 0.1 Å, the first-order changes of length include +0.08 Å for Mn–O (1.90 Å long) and −0.06 to −0.01 Å for Ba–O (2.86 to 3.04 Å long, and changing most at 3.04).", "With a least direct gap of only 1.93 eV in PBEsol, the Raman strengths are rough, and in our test a gap of 1.2 eV gave ZnO the wrong strongest line. They grow fast as a gap narrows, so any error in the gap shows in them, and a laser of 2.33 eV that is near the real gap, or above it, gives other strengths, by resonance.", "Its harmonic spectrum, by frozen waves, has a mode of 28i cm⁻¹ at M, so the crystal may distort at 0 K, and all of this is for the undistorted structure."]}, "run_times": {"this_property": ["r²SCAN+U finite-difference Γ-point phonons with their ground state (20 atoms, 60 k-points, spin-polarised): 7.8 min on 16 vCPUs (AMD EPYC).", "PBEsol single point, 2 runs (20 atoms, spin-polarised): 13 s (36 k-points) and 26 s (144 k-points) on 4 vCPUs (AMD EPYC).", "PBEsol DFPT Raman tensors and χ⁽²⁾ with their ground state (20 atoms, 60 k-points, 144-point k-mesh for the field's response in a reduced basis, spin-polarised): 16 min on 16 vCPUs (AMD EPYC).", "PBEsol single point with band energies, 3 runs (20 atoms, 144 k-points, spin-polarised): from 10 s (bands at 7 k-points) to 15 s (bands at 72 k-points) on 16 vCPUs (AMD EPYC), summing to 36 s.", "Together these used 6.6 vCPU-hours."]}}